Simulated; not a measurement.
{"material": "amorphous SiO₂/largely crystalline HfO₂ with an oxide layer of 75% Dy and 25% La", "family": "dipole layers between amorphous silica and largely crystalline hafnia", "design": {"dopant": "La", "codopant": "Dy", "share": 75}, "added_cations_1e14_per_cm2": {"Dy": 5.44, "La": 1.81}, "method": "Learned potentials made this structure. NEP89 quenched the two films, and PET-MAD relaxed them, and then, with every mass set to 25 u, melted the middle of the stack at 5000 K, held it at 3200 K for 4.5 ps, cooled it to 1400 K in 9 ps and then to 100 K, and relaxed it. r²SCAN in our DFT code at 500 eV (PAW, Γ point, dipole correction) then relaxed it for up to 12 steps, towards 0.12 eV/Å. Atoms tagged 0 stayed where the potentials put them, and those tagged 2 moved as one body. The undoped stacks' and crystalline oxides' values were calculated beforehand in our DFT code, with the same PAW files. A threshold shift is the vacuum step of a blank, which is the same stack with a layer of HfO₂, less this stack's. The learned potential is poor for open 4f shells, so it melted Y in place of Dy, and only the DFT relaxation tells the two apart. There Dy is trivalent, with its 4f electrons held in the core, so their levels are left out of the gap.", "check_against_measurements": "This method missed its check: for six elements, differences between mean shifts were 0.32 V off, where 0.25 was allowed and predicting no change gives 0.44. That supports a large change's direction, and not its size. The other quantities are unchecked. Measured with Dy alone, in other stacks: about −0.25 V from a 1 nm cap, of which an unknown share reached the interface (Van Elshocht et al., Journal of Vacuum Science and Technology B 27, 209, 2009).", "limits": "There is no silicon channel, gate metal or fixed charge, and the layer was put at the interface by hand. The potentials have no explicit long-range electrostatics. PET-MAD's energies favour large dipoles more than r²SCAN's do, so it probably exaggerates differences between layers. The slab's free faces can set its gap. The melt's height is fixed by an assumed volume for each oxide, which the added thickness mostly repeats.", "note": "This is one small glass. Its step scatters from glass to glass by 0.6 to 1.2 V, depending on the layer, so only the mean of many is a prediction. A state's shares are as our DFT code divides it among the atoms, and another division would give other shares.", "caution": "Some of these results are doubtful; see the notes after them.", "zero_of_the_shifts": "The blank only adds HfO₂ to HfO₂, which should shift nothing, yet its vacuum step lies 0.26 ± 0.05 V from that of the stack with no layer, for an unknown cause. So the zero of these shifts is unsure by about that much, and those from the blank were mostly more negative than the measured ones.", "threshold_shift_of_all_cells_V": {"mean": -0.403, "standard_error": 0.076, "cells": 128, "mean_from_the_stack_with_no_layer": -0.138}, "r2SCAN": {"vacuum_step_hafnia_less_silica_eV": -1.225, "slab_gap_eV": 4.567, "highest_filled_state_shares": {"Si": 0.0, "O": 0.95, "Hf": 0.05, "Dy": 0.0, "La": 0.0}, "lowest_empty_state_shares": {"Si": 0.0, "O": 0.4, "Hf": 0.6, "Dy": 0.0, "La": 0.0}, "threshold_shift_V": -0.469, "largest_force_left_eV_per_angstrom": 0.388, "dopants": {"Dy": {"effective_coordination_number": 5.42, "oxygen_bond_angstrom": 2.272, "share_of_its_oxygens_on_Si": 0.59, "share_of_its_oxygens_on_Hf": 0.45}, "La": {"effective_coordination_number": 4.79, "oxygen_bond_angstrom": 2.368, "share_of_its_oxygens_on_Si": 0.6, "share_of_its_oxygens_on_Hf": 0.4}}, "Si_O_Si_bridges": 41, "oxygens_on_one_Si": 14, "O_O_bonds": 0}, "structure_from_the_learned_potentials": {"cell_angstrom": [10.5, 10.5, 29.0], "elements": "Si O O O O O Si O O O O O Si Si O Si O O O Si O O O Si O Si Si Si O O Si Si O Si Si Si O O O Si Si O Si O O Si O O O O O Si O Si O O O O Si O Si O Si O O O O O O O O O O O O O O O Hf Hf O O O O O Hf Hf Hf Hf O O O O O O O Hf O Hf Hf O Hf O Hf Hf O O O O O Hf O O O O O O Hf O O O Hf O O Hf Hf O Hf O O Hf O Hf Hf O Hf O O O O O O Hf Hf O O Dy O O Dy O O O Dy Dy Dy Dy O O La O La O O", "tags": "11011111001111111000010010000111011000100000100000101010101000101110011111122212122121211121221121222221222111211212211212111112221221221112221111111111111111111111", "positions_angstrom": [[8.011, 2.103, 14.103], [10.199, 4.991, 10.978], [5.498, 1.942, 7.739], [7.677, 4.907, 11.589], [6.382, 2.29, 13.87], [3.768, 7.438, 10.002], [2.497, 6.638, 9.408], [1.509, 4.49, 12.943], [8.62, 5.064, 6.639], [3.021, 6.167, 7.945], [7.023, 9.567, 13.211], [5.644, 4.818, 13.446], [5.178, 7.814, 10.65], [5.121, 3.27, 13.463], [2.17, 5.458, 10.452], [6.703, 5.728, 12.627], [3.855, 3.009, 14.457], [2.45, 4.68, 5.736], [6.457, 4.384, 7.968], [3.416, 8.642, 6.2], [3.221, 0.674, 7.379], [8.328, 5.848, 9.167], [1.993, 8.897, 6.996], [6.089, 3.212, 6.916], [7.887, 6.116, 13.794], [8.752, 9.887, 7.261], [2.376, 6.126, 6.43], [6.188, 8.374, 7.751], [5.011, 3.895, 5.913], [3.67, 1.632, 9.822], [1.108, 5.425, 11.707], [4.247, 1.517, 11.351], [9.232, 0.253, 5.962], [8.787, 5.736, 10.728], [8.653, 5.104, 14.939], [0.744, 7.982, 7.522], [3.233, 3.182, 7.731], [9.786, 8.64, 7.433], [1.162, 7.556, 9.06], [7.53, 5.58, 7.755], [8.826, 3.444, 6.54], [0.48, 1.343, 7.579], [0.002, 1.269, 6.019], [3.533, 9.895, 5.17], [2.975, 0.971, 12.254], [3.462, 3.5, 6.132], [7.404, 2.807, 6.069], [4.726, 8.61, 7.133], [8.807, 0.345, 8.58], [3.287, 2.171, 5.225], [4.482, 9.717, 14.338], [3.953, 1.818, 8.28], [8.763, 1.51, 12.764], [2.821, 0.724, 5.772], [0.966, 7.019, 12.134], [9.991, 2.781, 5.612], [4.617, 2.99, 11.948], [9.069, 2.975, 8.082], [10.154, 7.992, 12.281], [6.768, 6.92, 7.333], [9.789, 1.638, 8.639], [0.836, 6.633, 6.592], [5.483, 9.014, 13.281], [7.237, 9.408, 7.087], [2.28, 8.882, 16.254], [10.148, 1.67, 10.192], [0.915, 0.622, 14.191], [3.229, 7.18, 5.519], [1.272, 0.677, 5.258], [8.951, 7.258, 11.376], [8.582, 3.614, 14.366], [6.114, 8.456, 9.415], [3.633, 5.463, 20.119], [8.886, 5.374, 20.131], [8.906, 1.943, 20.215], [10.007, 5.459, 23.781], [1.95, 5.465, 23.82], [7.518, 3.717, 22.012], [2.348, 2.045, 18.279], [0.802, 0.21, 23.401], [8.996, 0.404, 18.129], [10.045, 3.709, 21.824], [1.952, 8.959, 23.82], [6.117, 5.684, 19.402], [4.752, 5.471, 23.762], [10.29, 0.226, 19.721], [3.383, 8.964, 22.286], [10.343, 3.756, 19.693], [2.341, 5.487, 18.376], [3.64, 9.016, 20.135], [4.754, 1.97, 23.764], [0.909, 8.965, 19.889], [10.044, 7.211, 21.824], [4.793, 7.216, 21.804], [1.939, 2.04, 16.236], [8.612, 7.162, 18.337], [8.635, 5.467, 22.308], [1.004, 7.24, 18.045], [8.635, 1.967, 22.308], [0.803, 7.212, 23.403], [7.52, 7.219, 22.013], [6.043, 0.219, 23.396], [4.752, 8.968, 23.76], [4.936, 7.262, 19.766], [0.804, 3.711, 23.403], [2.264, 0.211, 22.003], [4.792, 3.714, 21.808], [3.663, 1.989, 20.058], [6.561, 8.362, 16.641], [8.407, 1.23, 15.397], [6.045, 3.718, 23.395], [9.365, 8.91, 16.388], [6.483, 0.336, 18.131], [7.192, 5.469, 23.825], [0.939, 1.998, 19.806], [2.267, 3.714, 22.006], [10.008, 8.967, 23.78], [7.76, 9.111, 18.102], [3.694, 7.307, 18.167], [1.954, 1.96, 23.82], [5.98, 6.662, 11.461], [6.045, 7.219, 23.393], [6.158, 1.956, 20.053], [0.912, 5.538, 19.89], [2.312, 9.064, 18.391], [7.767, 5.24, 18.27], [8.977, 3.586, 18.197], [3.384, 1.964, 22.288], [7.195, 1.97, 23.83], [7.517, 0.22, 22.014], [4.993, 3.704, 19.624], [7.192, 8.97, 23.826], [3.383, 5.466, 22.288], [5.033, 0.215, 19.615], [2.264, 7.214, 22.001], [8.635, 8.97, 22.307], [8.888, 9.059, 20.076], [2.445, 5.847, 16.178], [3.629, 0.228, 18.137], [4.791, 0.217, 21.807], [10.012, 1.961, 23.777], [10.043, 0.207, 21.821], [10.16, 7.241, 19.685], [7.601, 1.964, 18.633], [10.226, 5.432, 15.219], [3.635, 3.762, 18.142], [0.578, 0.966, 12.093], [6.445, 3.576, 18.142], [5.686, 0.793, 11.226], [10.301, 0.459, 16.114], [4.849, 8.904, 11.792], [1.154, 3.851, 18.034], [5.719, 7.535, 13.968], [7.845, 8.232, 14.829], [1.805, 4.09, 15.108], [0.578, 7.434, 15.847], [3.022, 0.851, 14.603], [10.207, 9.51, 11.704], [9.89, 8.065, 13.888], [7.781, 0.143, 11.189], [7.795, 5.499, 16.252], [4.36, 7.71, 15.896], [6.174, 8.794, 19.499], [1.077, 0.211, 18.042]]}, "structure_after_r2SCAN": {"cell_angstrom": [10.5, 10.5, 29.0], "elements": "Si O O O O O Si O O O O O Si Si O Si O O O Si O O O Si O Si Si Si O O Si Si O Si Si Si O O O Si Si O Si O O Si O O O O O Si O Si O O O O Si O Si O Si O O O O O O O O O O O O O O O Hf Hf O O O O O Hf Hf Hf Hf O O O O O O O Hf O Hf Hf O Hf O Hf Hf O O O O O Hf O O O O O O Hf O O O Hf O O Hf Hf O Hf O O Hf O Hf Hf O Hf O O O O O O Hf Hf O O Dy O O Dy O O O Dy Dy Dy Dy O O La O La O O", "tags": "11011111001111111000010010000111011000100000100000101010101000101110011111122212122121211121221121222221222111211212211212111112221221221112221111111111111111111111", "positions_angstrom": [[7.924, 2.558, 14.138], [10.208, 5.092, 10.897], [5.498, 1.942, 7.739], [7.637, 5.043, 11.406], [6.334, 2.611, 13.757], [3.707, 7.625, 9.934], [2.507, 6.707, 9.38], [1.493, 4.532, 12.802], [8.62, 5.064, 6.639], [3.021, 6.167, 7.945], [7.064, 9.816, 13.049], [5.621, 5.088, 13.308], [5.126, 8.008, 10.558], [5.051, 3.558, 13.365], [2.225, 5.532, 10.432], [6.682, 5.912, 12.413], [3.824, 3.299, 14.384], [2.45, 4.68, 5.736], [6.457, 4.384, 7.968], [3.416, 8.642, 6.2], [3.221, 0.674, 7.379], [8.394, 5.907, 9.073], [1.993, 8.897, 6.996], [6.089, 3.212, 6.916], [7.901, 6.456, 13.422], [8.752, 9.887, 7.261], [2.376, 6.126, 6.43], [6.188, 8.374, 7.751], [5.011, 3.895, 5.913], [3.652, 1.65, 9.822], [1.106, 5.524, 11.623], [4.297, 1.713, 11.33], [9.232, 0.253, 5.962], [8.818, 5.855, 10.621], [8.734, 5.571, 14.602], [0.744, 7.982, 7.522], [3.233, 3.182, 7.731], [9.786, 8.64, 7.433], [1.141, 7.569, 9.058], [7.53, 5.58, 7.755], [8.826, 3.444, 6.54], [0.48, 1.343, 7.579], [0.002, 1.269, 6.019], [3.533, 9.895, 5.17], [3.072, 1.14, 12.264], [3.462, 3.5, 6.132], [7.404, 2.807, 6.069], [4.726, 8.61, 7.133], [8.807, 0.345, 8.58], [3.287, 2.171, 5.225], [4.555, 10.084, 14.143], [3.953, 1.818, 8.28], [8.798, 1.706, 13.051], [2.821, 0.724, 5.772], [0.966, 7.117, 12.078], [9.991, 2.781, 5.612], [4.561, 3.239, 11.846], [9.069, 2.975, 8.082], [10.178, 8.154, 12.053], [6.768, 6.92, 7.333], [9.789, 1.638, 8.639], [0.836, 6.633, 6.592], [5.51, 9.335, 13.089], [7.237, 9.408, 7.087], [2.294, 9.47, 15.852], [10.1, 1.758, 10.2], [0.938, 0.708, 13.992], [3.229, 7.18, 5.519], [1.272, 0.677, 5.258], [9.014, 7.409, 11.139], [8.514, 4.068, 14.144], [6.106, 8.574, 9.365], [3.554, 6.068, 19.671], [8.782, 5.958, 19.684], [8.787, 2.592, 19.698], [9.908, 6.086, 23.318], [1.851, 6.092, 23.357], [7.419, 4.344, 21.549], [2.234, 2.63, 17.908], [0.703, 0.836, 22.938], [8.908, 0.918, 17.767], [9.946, 4.336, 21.36], [1.852, 9.585, 23.357], [6.029, 6.294, 18.974], [4.653, 6.098, 23.299], [10.191, 0.822, 19.306], [3.284, 9.591, 21.822], [10.224, 4.346, 19.239], [2.254, 6.095, 17.995], [3.552, 9.663, 19.669], [4.654, 2.597, 23.3], [0.825, 9.556, 19.49], [9.945, 7.838, 21.361], [4.694, 7.843, 21.34], [1.688, 2.497, 15.892], [8.551, 7.769, 17.958], [8.536, 6.094, 21.845], [0.94, 7.855, 17.629], [8.536, 2.594, 21.844], [0.704, 7.838, 22.939], [7.421, 7.846, 21.549], [5.944, 0.846, 22.932], [4.653, 9.595, 23.296], [4.889, 7.893, 19.338], [0.705, 4.337, 22.939], [2.165, 0.838, 21.539], [4.693, 4.341, 21.344], [3.571, 2.595, 19.606], [6.443, 8.737, 16.435], [8.176, 2.053, 15.666], [5.946, 4.345, 22.932], [9.293, 9.451, 16.005], [6.382, 0.9, 17.643], [7.093, 6.096, 23.362], [0.841, 2.6, 19.395], [2.168, 4.341, 21.542], [9.908, 9.594, 23.316], [7.654, 9.689, 17.764], [3.589, 7.896, 17.809], [1.855, 2.587, 23.357], [5.917, 6.832, 11.313], [5.946, 7.845, 22.929], [6.073, 2.596, 19.456], [0.81, 6.133, 19.466], [2.238, 9.654, 17.992], [7.701, 5.87, 17.861], [8.914, 4.24, 17.697], [3.285, 2.59, 21.825], [7.096, 2.597, 23.367], [7.417, 0.847, 21.55], [4.934, 4.327, 19.125], [7.093, 9.597, 23.363], [3.284, 6.093, 21.824], [4.956, 0.86, 19.133], [2.165, 7.841, 21.538], [8.535, 9.596, 21.843], [8.797, 9.65, 19.671], [2.399, 6.424, 15.826], [3.542, 0.866, 17.63], [4.692, 0.844, 21.344], [9.913, 2.588, 23.313], [9.944, 0.834, 21.358], [10.099, 7.852, 19.26], [7.539, 2.564, 17.982], [10.299, 5.87, 14.856], [3.551, 4.35, 17.669], [0.863, 1.035, 11.921], [6.375, 4.244, 17.608], [5.759, 1.062, 11.22], [10.157, 0.988, 15.778], [4.822, 9.159, 11.633], [1.084, 4.447, 17.598], [5.696, 7.847, 13.762], [7.782, 8.42, 14.674], [1.802, 4.496, 14.94], [0.59, 7.983, 15.429], [2.973, 1.057, 14.643], [10.391, 9.648, 11.456], [9.793, 8.355, 13.614], [7.904, 0.548, 11.264], [7.904, 6.226, 15.842], [4.276, 8.06, 15.559], [6.095, 9.456, 19.177], [0.979, 0.769, 17.652]]}, "notes_on_the_results": {"known_limit": "Where our DFT code holds a lanthanide's 4f shell in the core, it uses pslibrary's PAW files with an added f projector. That projector was set by agreement with VASP, so a repeat in VASP isn't wholly independent. "}, "run_times": ["melt and quench of 2 cells with the learned potential PET-MAD, 64 runs (164 atoms): 2,496 to 7,906 s each on 4 vCPUs (AMD EPYC, Intel Xeon).", "r²SCAN relaxation in our DFT code, 128 runs (164 atoms): 144 to 1,318 s each on 16 vCPUs (AMD EPYC, Intel Xeon).", "HSE06 single point in our DFT code, 4 runs (164 atoms): 440 to 667 s each on 16 vCPUs (AMD EPYC)."]}